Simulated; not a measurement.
{"property": "XPS core-level shifts at a defect", "host": "Hf₀.₅Zr₀.₅O₂ in hafnia's polar orthorhombic form, with Hf and Zr in alternate (001) planes", "formula": "HfZrO4", "space_group": "Pc", "defect": "Al on a site of Hf next to C on a site of O", "symbol": "Al_Hf–C_O(+3)", "charge": 3, "series": ["Core-level shifts of Al in Hf₀.₅Zr₀.₅O₂ in hafnia's polar orthorhombic form, with Hf and Zr in alternate (001) planes", "Core-level shifts of C in Hf₀.₅Zr₀.₅O₂ in hafnia's polar orthorhombic form, with Hf and Zr in alternate (001) planes", "Core-level shifts of the host's atoms around a guest on a site of Hf next to C on a site of O in Hf₀.₅Zr₀.₅O₂ in hafnia's polar orthorhombic form, with Hf and Zr in alternate (001) planes"], "method": "Every value is calculated by DFT, and not measured, in the plane-wave PAW program VASP 6.6.1. The cell has 144 sites, on a lattice from r²SCAN in our DFT code, with one mean-value k-point, a cutoff of 410 eV and the PAW files Al_GW, C, Hf_sv_GW, O and Zr_sv. The start is the lowest state of this charge in an earlier search of many sites, shapes and spins, in r²SCAN and HSE06. Its relaxation is in the meta-GGA r²SCAN, as a closed shell. That state's bonds, charges and core levels are used to choose at most three atoms, within 5.5 Å of the defect. On that structure, r²SCAN, the screened hybrid HSE06 and the GGA PBEsol give each one's binding energy as the difference of two total energies (ΔSCF), without and with a whole core hole. Its electron leaves the cell, the valence electrons relax, and the atoms and the other core electrons are held. The hole has no spin, and there is no spin–orbit coupling. Such an energy holds a constant of the PAW file, so only its shift is given, from a reference in the same supercell. Our own code aligns each cell with the perfect one by its far atoms' core levels, and takes out the potential of a charged defect's images, as Kumagai and Oba's point charges (Phys. Rev. B 89, 195205) in the crystal's calculated static permittivity. Bader charges are from critic2, with the smooth valence density summed in the whole density's basins, so they can differ from all-electron ones. The warm-ups start from neutral atoms' density, which in a charged cell draws a harmless warning from VASP's mixer (BRMIX).", "definitions": "A positive shift is to a higher binding energy. It's that between two peaks of one sample, with one Fermi level, in the limit of few defects. A defect that moves the Fermi level also moves all the peaks together, which isn't counted. A charged defect's own potential is counted, with no screening by free carriers or by a nearby defect of the other sign. The initial-state part is from the Kohn–Sham core level in the ground state, and the screening part is the rest, which is negative where the electrons screen the hole better than at the reference. The final state is the one that an SCF with a closed shell reached, and there are no satellites, widths or intensities. Few atoms lie beside a dilute defect, so a shift doesn't show that its peak could be seen. A small v is a vacancy.", "lab_check": "This method missed its lab check, whose mark was a mean miss of 25%. On 36 shifts of a host's atom with one or two known bonds changed, r²SCAN's mean miss was 0.63 eV, or 56% of the measured shifts' mean size (59% in HSE06 and 52% in PBEsol). Of the 34 that were measured at 0.3 eV or more, it gave 33 the right sign and 1 almost no shift, but it gave the smaller shift of Si–H in silicon the wrong sign. All are lines of O, C, Si, Ge or As, so no metal's line was checked, and none was measured at a lone defect in a bulk crystal. They are of the same bond at a surface, at an interface or in a film, where its strain, screening and charge differ. Our shift was too large in 13 of the 14 where our defect was charged (mostly O–H), and too small in 15 of the 22 where it was neutral. On 6 shifts between two forms of a guest, mostly in heavily doped or implanted samples, r²SCAN's mean miss was 2.55 eV (89%), with every sign right. Most of that miss is from two shifts in SiO₂ between forms of opposite charge, which it made about 2.5 times too large.", "known_error": "In our tests in r²SCAN, a cell about twice as large moved 35 shifts at 16 charged defects by a mean 0.02 eV (1.5% of their mean size) and at most 0.08, and 12 shifts at 6 neutral ones by a mean 0.04 eV (6%) and at most 0.15, at a deep defect in silicon. A cutoff of 600 eV with harder PAW files for the light elements moved 20 shifts by a mean 0.01 eV (0.7%). Like atoms' core levels in the perfect cells differ by up to 0.04 eV, and mostly by under 0.01, so a shift of under 0.1 eV means little. Searching 61 defects again, with three times the random moves, found a lower state at 7 of their 183 stable charges (4%).", "notes": ["In our tests on a few gas molecules, the frozen core of this PAW file for Al put two Al 2p shifts a mean 0.15 eV (12%) off all-electron ΔSCF's in PySCF."], "lines": [{"line": "Al 2p", "atom": "Al1", "which": "the defect's own Al", "neighbours_in_r²SCAN": "4 O at 1.80 to 1.93 Å, 1 C at 1.96 Å, 1 Hf at 2.89 Å and 1 Zr at 2.91 Å", "Bader_charge_in_r²SCAN_e": 2.47, "against": "the line of Al_Hf(-1) in the same crystal", "shift_eV": {"r²SCAN": -0.4, "HSE06": -0.38, "PBEsol": -0.4}, "agreement_between_methods": "The three methods agree on the sign. They span 0.02 eV, or 5% of their mean size.", "parts_in_r²SCAN_eV": {"initial_state": -0.34, "screening": -0.06}, "alignment_and_images_included_in_r²SCAN_eV": 0.56, "reference_sites_in_r²SCAN": [{"neighbours": "6 O at 1.89 to 2.12 Å", "Bader_charge_e": 2.52}]}, {"line": "C 1s", "atom": "C2", "which": "the defect's own C", "neighbours_in_r²SCAN": "2 O at 1.29 to 1.31 Å and 1 Al at 1.96 Å", "Bader_charge_in_r²SCAN_e": 1.04, "against": "the line of C_O(-2) in the same crystal", "note": "With the hole the lowest empty level lies only 0.16 eV in PBEsol above the highest filled one, at this k-point. So some charge may have fallen towards that hole, or another final state may lie close by, and this shift is less sure.", "shift_eV": {"r²SCAN": 8.56, "HSE06": 8.98, "PBEsol": 7.86}, "agreement_between_methods": "The three methods agree on the sign. They span 1.12 eV, or 13% of their mean size.", "parts_in_r²SCAN_eV": {"initial_state": 7.25, "screening": 1.31}, "alignment_and_images_included_in_r²SCAN_eV": 0.61, "reference_sites_in_r²SCAN": [{"neighbours": "2 Hf at 2.09 to 2.15 Å, 2 Zr at 2.10 to 2.13 Å and 3 O at 2.63 to 2.64 Å", "Bader_charge_e": -1.77}]}, {"line": "O 1s", "atom": "O3", "which": "the O whose bonds the defect changes most, or one of several such, which is on or near a site of its own, 1.3 Å from the nearest part of the defect", "neighbours_in_r²SCAN": "1 C at 1.29 Å, 1 Hf at 2.16 Å and 1 Zr at 2.51 Å", "Bader_charge_in_r²SCAN_e": -1.28, "against": "the line of O on the same kind of site in the perfect crystal", "shift_eV": {"r²SCAN": 3.22, "HSE06": 3.29, "PBEsol": 3.07}, "shift_from_the_mean_line_of_all_its_sites_eV": {"r²SCAN": 3.0, "HSE06": 3.05, "PBEsol": 2.84}, "agreement_between_methods": "The three methods agree on the sign. They span 0.22 eV, or 7% of their mean size.", "parts_in_r²SCAN_eV": {"initial_state": 2.76, "screening": 0.46}, "alignment_and_images_included_in_r²SCAN_eV": 0.34, "reference_sites_in_r²SCAN": [{"share": 0.25, "neighbours": "2 Hf at 2.12 to 2.24 Å and 2 Zr at 2.15 to 2.26 Å", "Bader_charge_e": -1.34, "shift_from_the_mean_eV": 0.21}, {"share": 0.25, "neighbours": "2 Hf at 2.13 to 2.25 Å and 2 Zr at 2.13 to 2.26 Å", "Bader_charge_e": -1.34, "shift_from_the_mean_eV": 0.23}, {"is_this_atom's": true, "share": 0.25, "neighbours": "2 Hf at 2.04 to 2.13 Å and 1 Zr at 2.17 Å", "Bader_charge_e": -1.32, "shift_from_the_mean_eV": -0.22}, {"share": 0.25, "neighbours": "2 Zr at 2.04 to 2.16 Å and 1 Hf at 2.13 Å", "Bader_charge_e": -1.32, "shift_from_the_mean_eV": -0.22}]}], "structure_in_r²SCAN": {"shape": "One Al lies between the sites, with 4 O at 1.80 to 1.93 Å, 1 C at 1.96 Å, 1 Hf at 2.89 Å and 1 Zr at 2.91 Å. One C lies between the sites, with 2 O at 1.29 to 1.31 Å and 1 Al at 1.96 Å. A 3-fold site of O is empty, 2.85 Å from the Al and 2.00 Å from the C. A 7-fold site of Hf is empty, 1.01 Å from the Al and 1.01 Å from the C. The two empty sites are 2.04 Å apart. Those two atoms are 1.96 Å apart. The empty site of O is of kind 3 of 4, which has 2 Hf at 2.04 to 2.13 Å and 1 Zr at 2.17 Å in the perfect crystal.", "largest_force_eV_per_Å": 0.02, "triplet_above_the_closed_shell_at_this_structure_and_k_point_eV": 2.87, "nearest_and_most_shifted_atoms": {"columns": "atom, x, y and z (Å from the defect's middle), Bader charge (e), and initial-state shift (eV; Al 2p, C 1s, Hf 4f, O 1s and Zr 3d) from its own site in the perfect crystal, or for one of the defect's own atoms from its reference", "rows": ["Al1 -0.062 -1.361 0.073 +2.47 -0.34", "C2 0.726 0.403 0.376 +1.04 +7.25", "O3 1.677 0.804 -0.402 -1.28 +2.76", "O4 0.749 0.847 1.606 -1.31 +2.23", "O5 -1.264 -1.454 1.406 -1.44 +0.23", "O6 1.206 -1.793 -1.170 -1.45 +0.33", "O7 -1.467 -1.398 -1.127 -1.43 +0.38", "O8 1.299 -1.800 1.370 -1.41 +0.50", "O9 -1.421 3.349 -1.091 -1.36 +0.76", "Hf10 -2.685 2.383 0.250 +2.62 +0.37", "Zr11 -0.142 2.402 -2.564 +2.64 +0.45", "O12 -0.677 -3.581 -0.439 -1.37 +0.53", "O13 -3.291 0.664 -0.585 -1.32 +0.48", "O14 -1.904 1.315 1.862 -1.32 +0.55", "O15 -1.925 1.338 -3.116 -1.32 +0.39", "O16 1.184 3.272 -1.129 -1.35 +0.55", "Zr17 2.466 -0.396 2.668 +2.68 +0.74", "Zr18 -0.259 2.439 2.715 +2.69 +0.75", "Zr19 2.423 -0.411 -2.473 +2.68 +0.59", "O20 1.365 3.327 -3.718 -1.33 +0.59", "Zr21 -2.832 4.694 -2.365 +2.68 +0.62"]}, "references": {"Al_Hf(-1)": "One Al lies on a 7-fold site of Hf, with 6 O at 1.89 to 2.12 Å.", "C_O(-2)": "One C lies on a 4-fold site of O, with 2 Hf at 2.09 to 2.15 Å, 2 Zr at 2.10 to 2.13 Å and 3 O at 2.63 to 2.64 Å. The site of O that holds C is of kind 1 of 4, which has 2 Hf at 2.12 to 2.24 Å and 2 Zr at 2.15 to 2.26 Å in the perfect crystal."}, "primitive_cell_Å": ["0.0000 5.0511 0.0000", "-0.0077 0.0000 5.0781", "5.2654 0.0000 -0.0080"], "supercell_matrix": [[-2, 1, -1], [1, -2, -1], [-1, -2, 1]], "nearest_image_Å": 12.5}, "run_times": ["r²SCAN relaxation in VASP, with core levels and a triplet's single point, 3 runs (144 atoms): 993 to 1,660 s each on 16 vCPUs (AMD EPYC, Intel Xeon).", "r²SCAN relaxation of the perfect cell in VASP, with core levels (144 atoms): 748 s on 16 vCPUs (AMD EPYC).", "r²SCAN single point in VASP, and its Bader charges in critic2, 4 runs (144 atoms): 243 to 341 s each on 16 vCPUs (AMD EPYC, Intel Xeon).", "r²SCAN single points without a core hole and with each, in VASP, from a semilocal warm-up, 4 runs (144 atoms): 366 to 1,071 s each on 16 vCPUs (AMD EPYC).", "HSE06 single point without a core hole, in VASP, from a semilocal warm-up, 4 runs (144 atoms): 1,276 to 1,944 s each on 16 vCPUs (AMD EPYC).", "HSE06 single point with a core hole, in VASP, from a semilocal warm-up, 9 runs (144 atoms): 953 to 1,765 s each on 16 vCPUs (AMD EPYC, Intel Xeon).", "PBEsol single points without a core hole and with each, in VASP, from a semilocal warm-up, 4 runs (144 atoms): 247 to 459 s each on 16 vCPUs (AMD EPYC).", "PBEsol single point without a core hole, in VASP, from a semilocal warm-up (144 atoms): 122 s on 16 vCPUs (AMD EPYC)."]}